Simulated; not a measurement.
{"material": "amorphous Ge₃₅Te₆₅", "family": "selector and phase-change alloys", "design": {"base": "Te", "second": "Ge", "second_percent": 35, "third": null, "third_percent": 0, "fourth": null, "fourth_percent": 0}, "nominal_atomic_percent": {"Ge": 35.0, "Te": 65.0}, "method": "One cell of this glass, which learned potentials quenched from the melt and DFT then relaxed. One cell's values scatter about the glass's. The melts were cooled under a load, which was chosen to bring six trial glasses near their measured densities. So fast a quench leaves more disorder than a real glass has, and the composition may really crystallise or unmix. VASP then calculated the cells in r²SCAN+rVV10 at one k-point, without spin. A cell counts as relaxed if no force is over 0.15 eV/Å. A learned potential proposes how the ions follow a strain or a field, and directions in which it slides are pinned. That can leave one cell's modulus a fifth too high. The moduli are Voigt's averages, an upper bound. Neighbours are counted within 0.4 Å of the sum of their covalent radii but not across four-membered rings, and their means are over the atoms. The mean bond length averages each kind of bond's median. The formation energy is from the elements' crystals and molecules, whose runs had their own cutoff and k-meshes, with no correction. The electrons' responses are plain r²SCAN's. The spectrum is of independent electrons on a finer mesh, with the empty bands raised by HSE06's shift. Tauc's line is fitted where α is 100,000 to 400,000 per cm. The index is at 1550 nm, from that spectrum alone. The index leaves out the defects' absorption, below the Tauc gap or under 0.25 eV in r²SCAN. A nearly gapless cell's index can be a fifth from the others'.", "check_against_measurements": {"summary": "Against measurements on chalcogenide films and glasses, this method's mean error, and its root-mean-square error in a change, were: density 3% low and 4% (32 cases, and 1 with no value); Young's modulus 14% low and 20% (32 cases); index 7% high and 11% (18 cases); dielectric constant κ 4% high and 24% (8 cases, and 2 with no value); Tauc gap 22% low and 29% (27 cases). Over amorphous materials of all sorts, they were 1% high and 2% for 50 bond lengths, and 1% high and 13% for 53 coordination numbers. Between like materials the Tauc gap did no better than predicting no change. There were too few cases to judge dielectric constant κ. No formation energy or thermal conductivity was compared.", "properties": {"density": {"bar": "met", "least_change_taken_as_resolved": "10%"}, "Young's modulus": {"bar": "missed, with an error in a change of 20%, against a bar of 13% and 44% for predicting no change", "least_change_taken_as_resolved": "22%"}, "refractive index": {"bar": "missed, with an error in a change of 11%, against a bar of 3.5% and 22% for predicting no change", "least_change_taken_as_resolved": "13%"}, "mean bond length": {"bar": "missed, with an error in a change of 2.7% among films, against a bar of 2% and 22% for predicting no change", "least_change_taken_as_resolved": "4%"}, "mean coordination number": {"bar": "missed, with an error in a change of 13% (15% among films), against a bar of 10% and 69% for predicting no change", "least_change_taken_as_resolved": "17%"}}, "failed": {"Tauc gap, between like materials": "an error in a change of 29%, against a bar of 9% and 24% for predicting no change"}}, "atoms_in_the_cell": {"Ge": 35, "Te": 65}, "density_g_per_cm3": 5.354, "youngs_modulus_gpa": 23.584, "mean_coordination": 2.68, "mean_bond_length_angstrom": 2.661, "formation_energy_ev_per_atom": 0.049, "static_dielectric_constant": 30.034, "refractive_index": 4.509, "tauc_gap_ev": 0.495, "bulk_modulus_gpa": 17.892, "shear_modulus_gpa": 9.21, "electronic_dielectric_constant": 15.265, "hse06_gap_between_levels_at_gamma_ev": 0.787, "failures": [], "structure_from_the_learned_potential": {"cubic_cell_side_angstrom": 14.908, "positions_angstrom": {"Ge": [[13.372, 9.17, 11.631], [6.858, 2.999, 7.418], [0.243, 4.366, 1.416], [8.956, 5.98, 6.816], [4.65, 11.46, 12.815], [7.477, 10.139, 10.458], [7.886, 13.332, 7.622], [1.685, 6.713, 10.643], [0.394, 11.156, 4.63], [3.141, 13.093, 6.022], [5.265, 0.696, 12.411], [4.551, 11.805, 0.336], [10.259, 9.279, 4.128], [11.283, 14.708, 14.085], [1.517, 5.542, 4.61], [2.417, 1.79, 2.819], [11.249, 0.601, 1.52], [0.682, 14.648, 9.045], [5.513, 6.356, 10.194], [2.141, 3.341, 12.125], [7.356, 6.059, 0.355], [10.521, 2.754, 6.85], [8.017, 13.5, 0.037], [3.512, 6.08, 2.026], [13.057, 5.567, 6.378], [11.674, 12.114, 2.372], [1.166, 10.731, 14.231], [4.888, 14.829, 5.908], [7.919, 9.557, 7.239], [0.513, 10.381, 8.468], [12.521, 8.679, 5.123], [14.819, 3.053, 13.228], [9.785, 3.268, 14.602], [0.813, 14.302, 13.575], [3.689, 2.58, 9.167]], "Te": [[13.987, 14.355, 6.868], [9.375, 1.196, 12.994], [9.878, 4.26, 4.83], [6.59, 2.612, 11.437], [11.377, 14.491, 8.722], [8.016, 7.836, 9.223], [3.485, 7.86, 9.169], [10.131, 9.08, 1.518], [13.822, 11.442, 10.497], [13.025, 3.117, 7.325], [12.964, 14.374, 3.055], [13.41, 2.101, 11.24], [1.891, 1.487, 7.427], [14.809, 12.625, 0.533], [5.277, 7.587, 0.794], [12.714, 6.274, 3.869], [0.563, 6.452, 6.866], [14.899, 1.422, 0.308], [10.657, 12.227, 14.48], [4.311, 2.231, 4.829], [13.62, 10.135, 2.872], [2.446, 6.855, 13.12], [6.729, 13.335, 4.898], [2.217, 11.385, 11.92], [10.068, 0.217, 6.336], [2.979, 3.742, 0.92], [14.507, 8.709, 13.964], [4.358, 4.822, 12.441], [6.057, 11.119, 8.383], [6.09, 9.313, 12.504], [9.957, 11.193, 7.436], [9.855, 11.227, 10.997], [5.066, 4.865, 7.902], [10.566, 5.313, 13.134], [5.844, 0.651, 8.265], [7.978, 8.169, 4.975], [13.107, 14.466, 12.203], [8.998, 14.077, 10.255], [7.241, 2.992, 4.794], [0.501, 3.155, 4.152], [4.119, 5.772, 4.528], [6.773, 11.525, 1.516], [13.781, 5.271, 13.873], [5.978, 13.256, 11.46], [13.663, 11.558, 6.701], [4.534, 11.064, 5.139], [8.858, 14.835, 2.281], [10.885, 8.651, 12.076], [2.878, 10.014, 1.18], [0.982, 6.935, 2.369], [9.386, 6.455, 1.954], [3.238, 14.075, 0.625], [1.356, 4.218, 9.792], [9.015, 3.47, 8.852], [2.812, 0.857, 11.484], [7.492, 3.546, 1.015], [14.113, 7.228, 10.046], [5.486, 0.683, 0.102], [11.299, 7.05, 7.628], [7.934, 6.237, 12.722], [11.623, 3.127, 1.538], [1.487, 13.429, 4.04], [2.321, 12.511, 8.477], [2.154, 9.447, 5.468], [9.962, 11.841, 4.526]]}}, "structure_relaxed_by_dft": {"cubic_cell_side_angstrom": 14.979, "positions_angstrom": {"Ge": [[13.353, 9.275, 11.573], [6.824, 3.102, 7.496], [0.26, 4.316, 1.452], [8.985, 6.059, 6.821], [4.694, 11.545, 12.885], [7.545, 10.093, 10.535], [7.876, 13.239, 7.701], [1.626, 6.776, 10.647], [0.306, 11.299, 4.556], [3.173, 13.152, 5.976], [5.252, 0.665, 12.394], [4.687, 11.775, 0.359], [10.337, 9.371, 4.184], [11.517, 14.799, 14.156], [1.537, 5.527, 4.682], [2.488, 1.801, 2.81], [11.291, 0.612, 1.523], [0.657, 14.549, 9.109], [5.448, 6.473, 10.188], [2.124, 3.408, 12.154], [7.34, 6.067, 0.352], [10.573, 2.811, 6.928], [8.15, 13.429, 0.005], [3.55, 6.074, 2.105], [13.123, 5.641, 6.383], [11.796, 12.188, 2.359], [1.145, 10.819, 14.201], [4.974, 14.889, 5.984], [7.962, 9.534, 7.283], [0.408, 10.373, 8.394], [12.611, 8.729, 5.148], [14.899, 3.109, 13.334], [9.888, 3.285, 14.697], [1.203, 14.444, 13.855], [3.658, 2.493, 9.192]], "Te": [[14.022, 14.376, 6.932], [9.584, 1.197, 13.022], [9.925, 4.293, 4.887], [6.63, 2.558, 11.466], [11.357, 14.511, 8.833], [8.102, 7.785, 9.274], [3.403, 7.961, 9.139], [10.161, 9.035, 1.586], [13.898, 11.531, 10.438], [13.098, 3.203, 7.373], [13.0, 14.422, 3.067], [13.49, 2.106, 11.362], [1.782, 1.431, 7.518], [14.776, 12.682, 0.366], [5.226, 7.574, 0.751], [12.823, 6.331, 3.843], [0.583, 6.477, 6.926], [0.042, 1.483, 0.408], [10.835, 12.294, 14.722], [4.323, 2.236, 4.955], [13.639, 10.198, 2.754], [2.438, 6.952, 13.113], [6.787, 13.354, 4.941], [2.258, 11.663, 11.996], [10.057, 0.283, 6.482], [3.038, 3.76, 0.923], [14.646, 8.738, 13.812], [4.327, 4.904, 12.415], [6.075, 11.029, 8.404], [5.925, 9.28, 12.418], [9.874, 11.232, 7.432], [9.769, 11.289, 11.398], [4.978, 4.938, 7.966], [10.666, 5.423, 13.33], [5.881, 0.71, 8.376], [8.021, 8.25, 4.965], [13.537, 14.544, 12.388], [9.061, 14.09, 10.447], [7.218, 3.05, 4.864], [0.578, 3.116, 4.215], [4.148, 5.764, 4.623], [6.954, 11.348, 1.429], [13.799, 5.276, 14.093], [5.988, 13.299, 11.43], [13.603, 11.628, 6.637], [4.544, 11.104, 5.041], [8.87, 14.956, 2.201], [10.891, 8.685, 12.168], [2.831, 10.073, 1.109], [1.022, 6.933, 2.445], [9.308, 6.43, 2.009], [3.488, 14.065, 0.928], [1.306, 4.274, 9.821], [9.019, 3.663, 8.868], [2.765, 0.898, 11.478], [7.545, 3.544, 1.012], [14.107, 7.272, 10.059], [5.556, 0.691, 0.009], [11.355, 7.176, 7.588], [8.034, 6.294, 12.836], [11.662, 3.14, 1.668], [1.424, 13.596, 4.057], [2.289, 12.454, 8.376], [2.073, 9.592, 5.388], [10.082, 11.984, 4.335]]}}, "run_times": ["melt and quench on a learned NEP in LAMMPS, and an anneal on PET-MAD-S 1.6, 6 runs (100 atoms): 810 to 1,390 s each on 4 vCPUs (AMD EPYC, Intel Xeon).", "r²SCAN+rVV10 relaxation in VASP, 6 runs (100 atoms): 586 to 3,121 s each on 16 vCPUs (AMD EPYC, Intel Xeon).", "r²SCAN response to a field in VASP, 3 runs (100 atoms): 1,587 to 6,678 s each on 16 vCPUs (AMD EPYC, Intel Xeon).", "r²SCAN+rVV10 force constants in VASP, 3 runs (100 atoms): 569 to 1,177 s each on 16 vCPUs (AMD EPYC, Intel Xeon).", "r²SCAN+rVV10 elastic constants in VASP, 6 runs (100 atoms): 760 to 1,649 s each on 16 vCPUs (AMD EPYC, Intel Xeon).", "HSE06 levels in VASP, 4 runs (100 atoms): 173 to 236 s each on 16 vCPUs (AMD EPYC, Intel Xeon).", "r²SCAN optical spectrum in VASP, 4 runs (100 atoms): 423 to 481 s each on 16 vCPUs (AMD EPYC, Intel Xeon).", "r²SCAN response to a field in VASP, with no result: 64 s on 16 vCPUs (Intel Xeon)."]}